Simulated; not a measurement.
{"formula": "Cu2ZnSnSe4", "space_group": "I-4", "property": "point defect", "of": {"defect": "Zn on Cu's site", "site": ["Cu", "2a", 0, 0, 0]}, "method": {"name": "HSE06 supercell at one k-point, with the atoms relaxed from where r²SCAN left them after a search in PBEsol, and corrected for its size, with r²SCAN's changes of energy in a larger supercell of 96 atoms", "program": "VASP 6.6.1, with our DFT code for the band gap and the permittivities, and pydefect 0.10.1 for the correction", "known_error": "This sort of defect wasn't checked systematically, but donors' levels deeper than 0.1 eV were 0.3 eV from measured ones on average, and anion vacancies' 0.5 eV; those tests had no larger supercell, no relaxation in the hybrid and no host whose gap r²SCAN closes."}, "notes": ["A shallow level's depth isn't the hybrid's own, since the model takes its mass and permittivity from the study in r²SCAN.", "The values leave out spin–orbit coupling.", "The remaining notes are on the crystal's structure and ground state.", "r²SCAN puts Cu's and Ag's filled d levels too high, so such a compound's gap is typically 0.6 to 1.1 eV too narrow, and can close."], "caution": "Some of these results are doubtful; see the notes after them.", "structure": {"cell": {"a": 5.699, "c": 11.383}, "sites": [["Cu", "2a", 0, 0, 0], ["Cu", "2c", 0, 0.5, 0.25], ["Zn", "2b", 0, 0, 0.5], ["Sn", "2d", 0, 0.5, 0.75], ["Se", "8g", 0.2332, 0.2591, 0.1201]], "relaxed_in": "r²SCAN", "starting_structure": "a calculated one from the Materials Project"}, "values": {"host_band_gap_eV": 0.99, "stable_charges": [1, 0], "transition_levels": [{"charges": "+1/0", "above_valence_band_eV": 0.99, "below_conduction_band_eV": 0.0, "kind": "shallow donor"}]}, "ground_state": {"method": "r²SCAN", "program": "our DFT code", "energy_above_hull_meV_per_atom": 6, "magnetic_order": "none"}, "notes_on_the_results": {"notes": ["Charges from +1 to −1 were calculated, in a supercell of 48 atoms whose images lie 10.7 Å apart. There, at one mean-value k-point, away from Γ, VASP relaxed 16 defect structures with PBEsol, and then, with r²SCAN, the best at each charge that the defect held. A relaxation stops, often at its first step in the second functional, once it is predicted to gain under 4 meV more in the first or 8 meV in the second, and that gain is counted. One that runs out of steps may have up to 50 meV left. The size correction (after Kumagai and Oba) uses a static permittivity of 13.8 to 13.9 by axis, from our DFT code's perturbation theory with r²SCAN. That functional gives this crystal a direct gap of only 0.07 eV, so the permittivity is a rough one, from a coarse k-mesh that avoids the points of high symmetry. Each of two sites of Cu had its own search through the charges. The numbers here are for the site Cu1, on which the defect costs least in r²SCAN, to within 0.05 eV, at a charge of +1.", "VASP then relaxed the perfect cell and two of the defect's structures in HSE06, on the same lattice. The perfect cell's atoms moved by up to 0.03 Å, which gained 0.13 eV, and the defect's structures were given the same moves beforehand. The valence-band top is the perfect cell's highest level, moved by r²SCAN's step from its k-point to the true top. The gap of 0.99 eV is HSE06's by our DFT code on r²SCAN's structure, plus the 0.21 eV by which relaxing widened it at the cell's k-point.", "With r²SCAN, VASP also relaxed the states that are stable or nearly so in a larger supercell, of 96 atoms whose images lie 13.4 Å apart, and corrected them likewise. That changed their energies by +0.01 eV at +1. HSE06 wasn't run in that cell, and its energies at those charges are given the same changes.", "As the Fermi level rises through the gap, the defect's charge goes from +1 to 0. (+1/0) is shallow: no deeper state of its electron was found, and a hydrogen-like model with a calculated band mass of 0.08 free-electron masses binds it by under 0.01 eV. No negative state was found to be stable in the gap.", "Counting from the valence-band top, the study from r²SCAN's energies, in HSE06's gap of 0.78 eV on r²SCAN's structure, has (+1/0) shallow, under 0.01 eV from the conduction-band bottom by a hydrogen-like model.", "At a charge of +1, it has 4 Se at 2.45 Å, where Cu had 4 Se at 2.42 Å.", "The defect's own relaxation in HSE06 gained 0.01 eV at +1 and 0.06 eV at 0.", "At a charge of −1 the extra electrons spread widely from each of the search's usual starting structures that settled in PBEsol, whose conduction band lies too low. So four distorted starting structures were relaxed again at a k-point where that band lies 0.36 eV higher. None gave a settled structure with those electrons localised in the gap. A DX centre isn't ruled out.", "The levels on the other site are only for information, and are from r²SCAN's energies in the first supercell, counted from HSE06's valence-band top. On Cu2 it costs 0.01 eV more in mid-gap, and has (+1/0) shallow, under 0.01 eV from the conduction-band bottom by a hydrogen-like model.", "With so narrow a gap in r²SCAN the bands are far from parabolic, so the band mass is rough, and so is a shallow level's depth. Only the nearest neighbours are listed, so longer bonds may be left out. An element's sites are numbered in the order in which the structure lists them."]}, "run_times": {"this_property": ["Our DFT code, r²SCAN single point (8 atoms, 4×4×4 k-mesh): 9 s on 4 vCPUs (AMD EPYC).", "Our DFT code, HSE06 single point with band energies, 2 runs (8 atoms, 75 k-points): 54 s (bands at 1 k-point) and 71 s (bands at 3 k-points) on 16 vCPUs (AMD EPYC).", "Our DFT code, HSE06 single point (8 atoms, 75 k-points): 39 s on 16 vCPUs (AMD EPYC).", "Our DFT code, r²SCAN single point with band energies (8 atoms, 5×5×5 k-mesh, bands at 4 k-points): 10 s on 4 vCPUs (AMD EPYC).", "Our DFT code, r²SCAN DFPT permittivity and Born charges with their ground state (8 atoms, 4×4×4 k-mesh): 3.3 min on 16 vCPUs (AMD EPYC).", "Our DFT code, r²SCAN DFPT Γ-point phonons with their ground state (8 atoms, 4×4×4 k-mesh): 13 min on 16 vCPUs (AMD EPYC).", "pydefect, finite-size charge corrections, 16 runs: 2 to 4 s each on 4 vCPUs, summing to 37 s.", "Its runs, timed or not, include those on the perfect crystal, and the semilocal search for the defect's structures."]}}